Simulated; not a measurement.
{"formula": "Ca2Ga2Sn2O9", "space_group": "Pbcn", "property": "relaxed structure and formation energy", "method": {"name": "r²SCAN", "program": "dft", "known_error": "On oxides and halides in our tests, it missed measured formation enthalpies by 0.07 eV per atom and volumes by 1% on average. Its competing phases and elements may have used any of our builds. Put on one zero, their energies agreed within 0.13 meV per atom in nine of ten, but about one magnetic run in fifty ended in another state."}, "notes": ["A learned potential took the relaxation's first steps, and DFT finished it. No distortion of lower symmetry was looked for, except any that an order of spins or orbitals brings, so the crystal may be unstable against one.", "The values with spin–orbit coupling rest on a further run, with no atom moved. All the others leave it out.", "The hull is built from a list of measured and predicted phases of these elements, in the same method. Most of those were relaxed by a learned potential and then loosely by DFT, which in a few left the potential's cell as it was.", "A label such as O1 counts that element's sites, in the structure's order.", "Our list of phases has no other structure of this formula, so none was compared.", "The gap in r²SCAN is typically 20 to 30% too narrow, by our tests."], "values": {"formation_energy_eV_per_atom": -2.378, "energy_above_hull_meV_per_atom": 0, "cohesive_energy_eV_per_atom": 5.17, "band_gap_eV": 3.18, "gap_is_direct": true, "least_direct_gap_eV": 3.18, "density_g_per_cm3": 5.26, "volume_Å3_per_atom": 12.66, "magnetic_order": "none", "formation_energy_with_spin_orbit_eV_per_atom": -2.375, "band_gap_with_spin_orbit_eV": 3.18, "least_direct_gap_with_spin_orbit_eV": 3.18, "dimensions_of_bonding": 3, "is_polar": false, "nearest_neighbours_Å": {"Ga–O": 1.82, "Sn–O": 2.02, "Ca–O": 2.29}, "neighbours": {"Ca": "7 O at 2.29 to 2.63 Å", "Ga": "4 O (1 at 1.82, 1 at 1.83 and 2 at 1.85 Å) [GaO₄ tetrahedron, angles 99 to 116°]", "Sn": "6 O at 2.02 to 2.23 Å [SnO₆ octahedron, uneven bonds, angles 78 to 102°]", "O1": "2 Sn at 2.07 Å (130° apart) and 2 Ca at 2.54 Å", "O2": "1 Ga at 1.83 Å, 1 Sn at 2.02 Å (Ga–O–Sn 132°) and 1 Ca at 2.39 Å", "O3": "1 Ga at 1.85 Å, 2 Sn at 2.12 and 2.23 Å and 1 Ca at 2.40 Å", "O4": "2 Sn at 2.05 and 2.06 Å (105° apart) and 2 Ca at 2.29 and 2.63 Å", "O5": "2 Ga at 1.82 and 1.85 Å (127° apart) and 2 Ca at 2.35 and 2.48 Å"}, "shortest_distances_of_other_pairs_Å": {"Ca–Ga": 3.13, "Sn–Sn": 3.25, "Ga–Ga": 3.28, "Ca–Ca": 3.34, "Ca–Sn": 3.45, "Ga–Sn": 3.46}, "lowest_mixture_of_other_formulas": [{"formula": "Ca3Ga2Sn3O12", "space_group": "I4_1/acd", "share_of_atoms": 0.889, "formation_energy_eV_per_atom": -2.398, "structure_is_from": "the Materials Project"}, {"formula": "Ga2O3", "space_group": "C2/m", "share_of_atoms": 0.111, "formation_energy_eV_per_atom": -2.087, "structure_is_from": "the Materials Project"}], "energy_above_that_mixture_meV_per_atom": -14}, "structure": {"cell": {"a": 8.975, "b": 5.558, "c": 15.225}, "sites": [["Ca", "8d", 0.0693, 0.1359, 0.1481], ["Ga", "8d", 0.1525, 0.3101, 0.5262], ["Sn", "8d", 0.1557, 0.3636, 0.8324], ["O", "4c", 0, 0.4788, 0.25], ["O", "8d", 0.0237, 0.2143, 0.9251], ["O", "8d", 0.1582, 0.3115, 0.4048], ["O", "8d", 0.1679, 0.0348, 0.7722], ["O", "8d", 0.2232, 0.4159, 0.0768]], "relaxed_in": "r²SCAN", "before_relaxation": {"source": "a guess, made by putting other elements into another crystal's structure, and relaxing or resizing it with learned potentials", "space_group": "Pbcn", "cell": {"a": 9.005, "b": 5.563, "c": 15.206}, "sites": [["Ca", "8d", 0.0681, 0.1342, 0.1477], ["Ga", "8d", 0.1526, 0.313, 0.5267], ["Sn", "8d", 0.1557, 0.365, 0.8325], ["O", "4c", 0, 0.4779, 0.25], ["O", "8d", 0.0236, 0.2151, 0.9254], ["O", "8d", 0.1587, 0.3112, 0.405], ["O", "8d", 0.1686, 0.0372, 0.7718], ["O", "8d", 0.2223, 0.412, 0.0765]]}}, "notes_on_the_results": {"notes": ["Through its 7 O, Ca shares a face with 1 Ca, edges with 2 Ga and 3 Sn, and corners with 2 Ca, 2 Ga and 3 Sn. Through its 4 O, Ga shares edges with 2 Ca, and corners with 2 Ca, 2 Ga (Ga–O–Ga 127°) and 3 Sn. Through its 6 O, Sn shares edges with 3 Ca and 2 Sn, and corners with 3 Ca, 3 Ga and 1 Sn (Sn–O–Sn 130°).", "The formation energy is relative to fcc Ca, α-Ga, grey Sn and O₂ molecules.", "The relaxed crystal is itself among the listed phases, one built by analogy with a form of Ca₂Al₂Sn₂O₉.", "No moments survive from a start with parallel spins.", "The band gap is direct, at Γ."]}, "run_times": {"relaxation_and_ground_state": ["The learned potential PET-MAD, first guess at the structure, which DFT may not use (60 atoms): 15 s on 4 vCPUs (AMD EPYC).", "r²SCAN single point, 2 runs (60 atoms): 16 s (60 k-points) and 17 s (12 k-points, spin-polarised) on 16 vCPUs (AMD EPYC).", "r²SCAN single point (60 atoms, 12 k-points): 25 s on 4 vCPUs (AMD EPYC).", "r²SCAN relaxation (60 atoms, 12 k-points, 5 steps): 18 s on 16 vCPUs (AMD EPYC).", "r²SCAN single point with band energies, 2 runs (60 atoms, 12 k-points): 8 s (bands at 4 k-points) and 32 s (bands at 36 k-points) on 16 vCPUs (AMD EPYC).", "r²SCAN+SOC single point with band energies, 2 runs (60 atoms, 12 k-points, bands at 11 k-points): 70 to 76 s each on 16 vCPUs (AMD EPYC).", "Together these used 66 vCPU-minutes."]}}